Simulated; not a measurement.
{"series": "Loss of Me from MMe2(NEtMe) as a radical, in the gas", "what_changes": "the central atom, M", "about": "These values are gathered from the members' own records, and the series may have further members that aren't given here. A pair of members is compared in the methods that have both. The methods disagree on it if two put it in opposite orders, each by more than any stated margin, and it's otherwise too close to tell if one is within that margin. Signs are counted likewise. A percentage is null where the mean size is within the margin. Agreement between methods doesn't show that they're right.", "quantities": [{"quantity": "the reaction's enthalpy at 298 K, in kJ/mol", "methods_and_checks": ["Single points, in Gaussian bases, on PBE0-D3(BJ) structures, with shared vibrational and spin–orbit terms. CCSD(T) is in a triple-zeta basis, with MP2's correction to quadruple zeta. A member may never have been made. The check that follows covers only the members that are marked as within it. On 36 measured main-group bond enthalpies (nearly all to H, halogens or alkyls, and none of them to Ga or In), ωB97M-V is off by a mean of 10 kJ/mol (3.1%), and passes the marks that were set beforehand."], "members": [{"member": "BMe2(NEtMe)", "ωB97M-V": 434.1, "PBE0-D3(BJ)": 413.2, "r²SCAN-D4": 391.0, "ωB97M(2)": 431.0, "CCSD(T)": 422.7}, {"member": "AlMe2(NEtMe)", "ωB97M-V": 362.5, "PBE0-D3(BJ)": 335.2, "r²SCAN-D4": 321.9, "ωB97M(2)": 354.4, "CCSD(T)": 347.2}, {"member": "GaMe2(NEtMe)", "ωB97M-V": 323.1, "PBE0-D3(BJ)": 311.3, "r²SCAN-D4": 294.7, "ωB97M(2)": 326.1, "CCSD(T)": 324.2}, {"member": "InMe2(NEtMe)", "ωB97M-V": 270.6, "PBE0-D3(BJ)": 256.5, "r²SCAN-D4": 236.6, "ωB97M(2)": 270.3, "CCSD(T)": 266.0}], "agreement": {"margin": 4.0, "all methods": {"on_each_member's_sign": {"agree": 4, "disagree": 0}, "on_each_pair's_order": {"agree": 6, "disagree": 0}}, "PBE0-D3(BJ) against ωB97M-V": {"on_each_member's_sign": {"agree": 4, "disagree": 0}, "on_each_pair's_order": {"agree": 6, "disagree": 0}, "mean_difference": -18.5, "mean_absolute_difference_as_percent_of_the_mean_size": 5.3, "mean_absolute_difference_in_changes_between_members_as_percent_of_their_mean_size": 10.1}, "r²SCAN-D4 against ωB97M-V": {"on_each_member's_sign": {"agree": 4, "disagree": 0}, "on_each_pair's_order": {"agree": 6, "disagree": 0}, "mean_difference": -36.5, "mean_absolute_difference_as_percent_of_the_mean_size": 10.5, "mean_absolute_difference_in_changes_between_members_as_percent_of_their_mean_size": 9.6}, "ωB97M(2) against ωB97M-V": {"on_each_member's_sign": {"agree": 4, "disagree": 0}, "on_each_pair's_order": {"agree": 6, "disagree": 0}, "mean_difference": -2.13, "mean_absolute_difference_as_percent_of_the_mean_size": 1.0, "mean_absolute_difference_in_changes_between_members_as_percent_of_their_mean_size": 6.8}, "CCSD(T) against ωB97M-V": {"on_each_member's_sign": {"agree": 4, "disagree": 0}, "on_each_pair's_order": {"agree": 6, "disagree": 0}, "mean_difference": -7.55, "mean_absolute_difference_as_percent_of_the_mean_size": 2.3, "mean_absolute_difference_in_changes_between_members_as_percent_of_their_mean_size": 10.6}}}, {"quantity": "the length of the bond that breaks, in Å", "methods_and_checks": ["Relaxed in PBE0-D3(BJ), in the DFT code. On 33 measured gas-phase bond lengths, PBE0-D3(BJ) is off by a mean of 0.009 Å (0.5%), and passes the marks that were set beforehand."], "members": [{"member": "BMe2(NEtMe)", "PBE0-D3(BJ)": 1.586}, {"member": "AlMe2(NEtMe)", "PBE0-D3(BJ)": 1.956}, {"member": "GaMe2(NEtMe)", "PBE0-D3(BJ)": 1.957}, {"member": "InMe2(NEtMe)", "PBE0-D3(BJ)": 2.149}]}]}